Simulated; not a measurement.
{"material": "amorphous C₆₃H₁₈Si₁₃N₆ at 2.643 g/cm³", "family": "covalent amorphous films", "design": {"base": "C", "second": "H", "second_percent": 18, "third": "Si", "third_percent": 13, "fourth": "N", "fourth_percent": 6, "packing": 93}, "nominal_atomic_percent": {"C": 63.0, "H": 18.0, "N": 6.0, "Si": 13.0}, "method": "Learned potentials (NEPs) cooled 6 melts of about 115 atoms (starting temperature 4000 K) at 8.8 to 35 K/ps, at the design's density. Of several coolings of each, the amorphous one of lowest energy was annealed by the learned potential PET-MAD. The amorphous ones were 6 from NEP89. r²SCAN+rVV10 then relaxed each glass's atoms at 0 K. Springs hindered gas molecules from forming while it was hot, and where there is Si they also hinder any O from bonding to C or H. The density is an input. So fast a quench leaves far more dangling bonds than a real film has, and the composition may really crystallise or unmix. VASP then calculated the cells in r²SCAN+rVV10 at one k-point, without spin. A cell counts as relaxed if no force is over 0.15 eV/Å. A learned potential proposes how the ions follow a strain or a field, and directions in which it slides are pinned. That can leave one cell's modulus a fifth too high. The moduli are Voigt's averages, an upper bound. Neighbours are counted within 0.4 Å of the sum of their covalent radii but not across four-membered rings, and their means are over the atoms other than hydrogen. The mean bond length averages each kind of bond's median, and leaves out bonds to hydrogen. The formation energy is from the elements' crystals and molecules, whose runs had their own cutoff and k-meshes, with no correction. The electrons' responses are plain r²SCAN's. The spectrum is of independent electrons on a finer mesh, with the empty bands raised by HSE06's shift. The index is at 633 nm, from ε∞ in a finite field, with that spectrum's dispersion. A defect's absorption can pull a cell's index below √ε∞.", "check_against_measurements": {"summary": "Against measurements on deposited films, at their measured densities, this method's mean error, and its root-mean-square error in a change, were: Young's modulus 15% high and 31% (9 cases, and 4 with no value); index 31% high and 76% (10 cases, and 7 with no value); dielectric constant κ 4% low and 23% (13 cases, and 1 with no value). Over amorphous materials of all sorts, they were 1% high and 2% for 50 bond lengths, and 1% high and 13% for 53 coordination numbers. The index did no better than predicting no change. No formation energy or thermal conductivity was compared.", "properties": {"Young's modulus": {"bar": "missed, with an error in a change of 31%, against a bar of 22% and 143% for predicting no change", "least_change_taken_as_resolved": "37%"}, "dielectric constant κ": {"bar": "missed, with an error in a change of 23%, against a bar of 15% and 40% for predicting no change", "least_change_taken_as_resolved": "27%"}, "mean bond length": {"bar": "missed, with an error in a change of 2.7% among films, against a bar of 2% and 22% for predicting no change", "least_change_taken_as_resolved": "4%"}, "mean coordination number": {"bar": "missed, with an error in a change of 13% (15% among films), against a bar of 10% and 69% for predicting no change", "least_change_taken_as_resolved": "17%"}}, "failed": {"refractive index": "an error in a change of 76%, against a bar of 3.5% and 18% for predicting no change"}}, "density_g_per_cm3": {"mean": 2.643, "standard_error": 0.0, "cells": 6}, "youngs_modulus_gpa": {"mean": 285.756, "standard_error": 6.229, "cells": 6}, "mean_coordination": {"mean": 3.522, "standard_error": 0.003, "cells": 6}, "mean_bond_length_angstrom": {"mean": 1.615, "standard_error": 0.003, "cells": 6}, "formation_energy_ev_per_atom": {"mean": 0.259, "standard_error": 0.011, "cells": 6}, "pressure_gpa": {"mean": 10.28, "standard_error": 0.52, "cells": 6}, "reuss_lower_bound_on_youngs_modulus_gpa": 261.166, "neighbours": {"C": {"C": {"number": 2.711, "median_distance_angstrom": 1.481}, "H": {"number": 0.266, "median_distance_angstrom": 1.09}, "Si": {"number": 0.468, "median_distance_angstrom": 1.875}}, "H": {"C": {"number": 0.928, "median_distance_angstrom": 1.09}, "N": {"number": 0.024, "median_distance_angstrom": 1.013}, "Si": {"number": 0.064, "median_distance_angstrom": 1.469}}, "N": {"C": {"number": 0.122, "median_distance_angstrom": 1.398}, "H": {"number": 0.073, "median_distance_angstrom": 1.013}, "Si": {"number": 2.878, "median_distance_angstrom": 1.738}}, "Si": {"C": {"number": 2.267, "median_distance_angstrom": 1.875}, "H": {"number": 0.089, "median_distance_angstrom": 1.469}, "N": {"number": 1.311, "median_distance_angstrom": 1.738}, "Si": {"number": 0.378, "median_distance_angstrom": 2.379}}}, "notes_on_the_results": {"remarks": ["Cell 1 gave no response to a field. Its ε∞ was very uneven or far too large, as a level in the gap can make it, and is left out.", "Cell 2 gave no response to a field. Its gap in r²SCAN is under 0.25 eV, which is too narrow for a finite field.", "Cell 3 gave no response to a field. Its ε∞ was very uneven or far too large, as a level in the gap can make it, and is left out.", "Cell 4 gave no response to a field. Its gap in r²SCAN is under 0.25 eV, which is too narrow for a finite field.", "HSE06's highest filled and lowest empty levels at Γ, which may be a defect's, lie 0.37, 0.50, 0.92, 0.47 eV apart in the cells. It puts the six levels on each side of the gap 0.54 eV further apart, on average, than r²SCAN does."]}, "run_times": ["melt and quenches on learned NEPs in LAMMPS, and an anneal on PET-MAD-S 1.6, 6 runs (112 to 116 atoms): 5,697 to 7,984 s each on 4 vCPUs (AMD EPYC).", "r²SCAN+rVV10 relaxation in VASP, 6 runs (112 to 116 atoms): 279 to 525 s each on 16 vCPUs (AMD EPYC, Intel Xeon).", "r²SCAN response to a field in VASP, 2 runs (116 atoms): 857 to 1,198 s each on 16 vCPUs (AMD EPYC, Intel Xeon).", "r²SCAN+rVV10 force constants in VASP, 2 runs (116 atoms): 502 to 537 s each on 16 vCPUs (AMD EPYC, Intel Xeon).", "r²SCAN+rVV10 elastic constants in VASP, 6 runs (112 to 116 atoms): 499 to 733 s each on 16 vCPUs (AMD EPYC, Intel Xeon).", "HSE06 levels in VASP, 4 runs (116 atoms): 50 to 87 s each on 16 vCPUs (AMD EPYC, Intel Xeon).", "r²SCAN optical spectrum in VASP, 4 runs (116 atoms): 182 to 810 s each on 16 vCPUs (AMD EPYC, Intel Xeon).", "r²SCAN response to a field in VASP, with no result, 2 runs: 41 to 63 s each on 16 vCPUs (AMD EPYC)."]}